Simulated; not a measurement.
{"formula": "Sc3Ni8Bi", "space_group": "P3m1", "property": "plasma frequency and Fermi velocity", "method": {"name": "r²SCAN", "program": "The DFT code and BoltzTraP2 26.3.1", "known_error": "In our tests on 28 metals, its plasma frequencies missed the measured ones by 13% in the median and were mostly too high, most of all in the magnets Fe and FeSn, at 1.7 and 2.6 times the measured."}, "notes": ["BoltzTraP2 interpolated the bands from 1293 irreducible k-points. The sums over the Fermi surface are at 300 K, without spin–orbit coupling. The plasma frequency is Drude's, unscreened. All electrons are taken to have one mean free path λ, which isn't calculated. Correlations that make electrons heavier are left out.", "These are the figures of the magnetic order that is given, and can change much with that order."], "caution": "The crystal's structure or ground state is in some doubt; see the notes after the results.", "structure": {"cell": {"a": 4.891, "c": 7.981}, "sites": [["Sc", "1a", 0, 0, 0], ["Sc", "1a", 0, 0, 0.3763], ["Sc", "1b", "1/3", "2/3", 0.513], ["Ni", "1c", "2/3", "1/3", 0.432], ["Ni", "1c", "2/3", "1/3", 0.938], ["Ni", "3d", 0.4999, 0.5001, 0.1934], ["Ni", "3d", 0.8334, 0.1666, 0.6775], ["Bi", "1b", "1/3", "2/3", 0.8836]], "relaxed_in": "r²SCAN", "starting_structure": "a calculated one from the Alexandria database"}, "values": {"plasma_frequency_eV": 1.42, "rms_fermi_velocity_1e5_m_per_s": 1.35, "resistivity_times_mean_free_path_1e-16_ohm_m2": 37.0, "lowest_plasma_frequency_eV": 1.28, "highest_plasma_frequency_eV": 1.67, "resistivity_times_mean_free_path_along_best_axis_1e-16_ohm_m2": 28.2, "resistivity_times_mean_free_path_along_worst_axis_1e-16_ohm_m2": 43.8}, "ground_state": {"method": "r²SCAN", "program": "dft", "energy_above_hull_meV_per_atom": 105, "magnetic_order": "antiferromagnetic", "kind_of_order_is_decided_in_this_method": false}, "notes_on_the_results": {"notes": ["The plasma frequency is 1.28 eV in the ab plane and 1.67 along c, with a root mean square of 1.42. On their own k-mesh, these sums have 0.59 states per eV and atom at the Fermi level.", "The resistivity times λ is 43.8 × 10⁻¹⁶ Ω m² in the ab plane and 28.2 along c, with a harmonic mean of 37.0.", "The remaining notes are on the crystal's structure and ground state.", "The magnetic order is undecided, since the lowest states are too close to rank with confidence. DFT often gives a metal weak moments that the real one lacks, so this one's may not be real."]}, "run_times": {"this_property": ["r²SCAN single point with band energies, 17 runs (24 atoms, 400 k-points, spin-polarised): from 79 s (bands at 27 k-points) to 6.0 min (bands at 206 k-points) on 16 vCPUs, summing to 60 min.", "BoltzTraP2, band interpolation and Boltzmann transport, 4 runs (24 atoms, 30 bands): from 4 s (27 irreducible k-points) to 16 s (1,293 irreducible k-points) on 4 vCPUs (AMD EPYC), summing to 34 s.", "Together these used 16 vCPU-hours."]}}